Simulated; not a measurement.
{"formula": "Cs2RbInP2", "space_group": "Ibam", "property": "point defect", "of": {"defect": "Rb vacancy"}, "method": {"name": "r²SCAN+rVV10 supercell at one k-point, searched from several starting structures in PBEsol, corrected for its size, and set against HSE06's band edges", "program": "VASP 6.6.1, with our DFT code for the band edges and the permittivity, and pydefect 0.10.1 for the correction"}, "notes": ["Charges from +1 to −1 were calculated, in a supercell of 48 atoms whose images lie 10.4 Å apart. There, at one mean-value k-point, away from Γ, VASP relaxed six defect structures with PBEsol, and then, with r²SCAN+rVV10, the best at each charge that the defect held. A relaxation stops, often at its first step in the second functional, once it is predicted to gain under 4 meV more in the first or 8 meV in the second, and that gain is counted. One that runs out of steps may have up to 50 meV left. The size correction (after Kumagai and Oba) uses a static permittivity of 9.5 to 14.1 by axis.", "The remaining notes are on the crystal's structure and ground state.", "The gap in r²SCAN+rVV10 is typically 20 to 30% too narrow, by our tests."], "structure": {"cell": {"a": 7.793, "b": 15.658, "c": 6.931}, "sites": [["Cs", "8j", 0.2345, 0.3218, 0], ["Rb", "4a", 0, 0, 0.25], ["In", "4b", 0.5, 0, 0.25], ["P", "8j", 0.1808, 0.5909, 0]], "relaxed_in": "r²SCAN+rVV10", "starting_structure": "a calculated one from the Alexandria database"}, "values": {"host_band_gap_eV": 1.55, "stable_charges": [0, -1], "transition_levels": [{"charges": "0/-1", "above_valence_band_eV": 0.51, "below_conduction_band_eV": 1.05}], "formation_energy_with_fermi_level_at_valence_band_top_eV": {"+1": 0.87, "0": 0.82, "-1": 1.32}, "formation_energy_with_fermi_level_in_mid_gap_eV": 0.55, "growth_for_these_energies": {"favours_the_defect": "most", "chemical_potentials_from_elements_at_0_K_eV": {"Rb": -0.49}, "in_equilibrium_with": ["solid Cs₃InP₂ from the Materials Project", "solid Cs₂P₃ from the Materials Project", "solid Cs₃In₂P₃ (structure by analogy)"]}, "opposite_growth": {"chemical_potentials_from_elements_at_0_K_eV": {"Rb": -0.07}, "in_equilibrium_with": ["solid Cs₂In₃ from the Materials Project", "solid Cs₆InP₃ (structure by analogy)", "solid Rb₆InP₃ (structure by analogy)"], "adds_to_formation_energy_eV": 0.42}, "unpaired_electrons": {"0": 1, "-1": 0}, "capture_of_a_carrier": {"charge_before": 0, "captures": "electron", "zero_phonon_line_eV": 1.05, "relaxation_energy_eV": 0.26, "mean_phonon_energy_meV": 14, "huang_rhys_factor": 17.9, "classical_barrier_to_nonradiative_capture_eV": 0.62, "emission_peak_if_radiative_eV": 0.79, "emission_width_at_300_K_eV": 0.27}}, "ground_state": {"method": "r²SCAN+rVV10", "program": "our DFT code", "energy_above_hull_meV_per_atom": 0, "magnetic_order": "none"}, "notes_on_the_results": {"notes": ["Aligned by the mean electrostatic potential, HSE06's valence-band top lies 0.30 eV below r²SCAN+rVV10's, and its conduction-band bottom 0.11 eV above r²SCAN+rVV10's, whose gap is 1.14 eV with the supercell's settings. Unless it is said below, a deep level stays put while those edges move, so its depth changes by that edge's shift.", "No positive state was found to be stable in the gap (though the crossing (+1/0) lies only 0.05 eV inside the valence band).", "At a charge of −1, its 4 nearest P (at first 3.35 Å away) move about 0.05 Å outwards, its 2 nearest Rb (at first 3.47 Å away) move about 0.3 Å inwards, its 4 nearest Cs (at first 3.88 Å away) move about 0.25 Å inwards, and its 2 nearest In (at first 3.90 Å away) move about 0.05 Å outwards. At a charge of 0, with one unpaired electron and 91% of the atoms' spin on four P, its 4 nearest P (at first 3.35 Å away) move about 0.1 Å outwards, its 2 nearest Rb (at first 3.47 Å away) move about 0.35 Å inwards, its 4 nearest Cs (at first 3.88 Å away) move about 0.15 Å inwards, and its 2 nearest In (at first 3.90 Å away) move about 0.15 Å outwards.", "At a charge of 0 the defect can capture an electron from the conduction-band bottom, which frees 1.05 eV. The atoms then move, by 4.1 amu^½ Å in mass-weighted distance, and give 0.26 eV to phonons, so the emission peaks at 0.79 eV. Of that relaxation, 0.12 eV is the correction for the cell's size, mostly for the ions' polarisation beyond it. The motion and its forces are only those within the cell. By the forces that set off that motion, the phonons' mean energy is 14 meV, and so the Huang–Rhys factor is 18. That makes the band 0.14 eV wide at half its height in the cold, and 0.27 eV at 300 K. The two states' parabolas cross 0.62 eV up, which is the classical barrier to capture without light. Any error in HSE06's gap passes into these energies. Stiff modes rule the phonons' mean energy, so the Huang–Rhys factor is a lower bound. In our tests in GaN, this method's emission peaks were 0.15 to 0.9 eV too low.", "With the Fermi level less than 0.23 eV below the conduction-band bottom its energy is below zero, so it would form until it had pushed the Fermi level back."], "on_the_method": {"known_error": "This sort of defect wasn't checked systematically, but donors' levels deeper than 0.1 eV were 0.4 eV from measured ones on average, and anion vacancies' 0.6 eV; formation energies were 0.5 eV off for Schottky and Frenkel pairs, nearly all in halides, and a like calculation of neutral oxygen vacancies was 0.8 eV off."}}, "run_times": {"this_property": ["Our DFT code, r²SCAN single point, 2 runs (12 atoms): 11 s (24 k-points) and 16 s (96 k-points) on 4 vCPUs (Intel Xeon).", "Our DFT code, r²SCAN single point with band energies, 3 runs (12 atoms): from 14 s (48 k-points, bands at 4 k-points) to 22 s (24 k-points, bands at 30 k-points) on 4 vCPUs (Intel Xeon), summing to 52 s.", "Our DFT code, HSE06 single point with band energies (12 atoms, 32 k-points, bands at 2 k-points): 1.7 min on 16 vCPUs (AMD EPYC).", "Our DFT code, r²SCAN DFPT Γ-point phonons, permittivity and Born charges with their ground state (12 atoms, 48 k-points, further k-points of its own for the field's response): 43 s on 16 vCPUs (AMD EPYC).", "pydefect, finite-size charge corrections, 11 runs: 2 to 4 s each on 4 vCPUs (Intel Xeon), summing to 34 s.", "Its runs, timed or not, include those on the perfect crystal, and any on an element, but not those behind its hull of competing phases."]}}